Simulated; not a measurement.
{"formula": "Y2Ir3PtSi4", "space_group": "P-4m2", "property": "electric field gradients and quadrupole couplings", "method": {"name": "r²SCAN", "program": "dft", "known_error": "These runs use's own PAW data, which differ from the ground state's."}, "notes": ["The gradients are for atoms at rest. Vzz is the tensor's principal value of largest size. A coupling is the size of eQVzz/h, for the isotope's tabulated quadrupole moment Q (Stone, IAEA, INDC(NDS)-0833, 2021). A site's number counts its element's sites in the structure's order.", "Spin–orbit coupling is left out, which can move the gradients at and beside Ir and Pt. In our tests it moved some heavy elements' by next to nothing, and Bi's in Bi₂Se₃ by over half.", "We haven't compared a gradient at Pt with measurement, so the known error doesn't cover it."], "caution": "Some of these results are doubtful; see the notes after them.", "structure": {"cell": {"a": 4.085, "c": 9.991}, "sites": [["Y", "2g", 0, 0.5, 0.2582], ["Ir", "1a", 0, 0, 0], ["Ir", "2g", 0, 0.5, 0.6281], ["Pt", "1b", 0.5, 0.5, 0], ["Si", "1c", 0.5, 0.5, 0.5], ["Si", "1d", 0, 0, 0.5], ["Si", "2g", 0, 0.5, 0.8626]], "relaxed_in": "r²SCAN", "starting_structure": "a calculated one from the Alexandria database"}, "values": {"sites": {"Y": {"Vzz_1e21_V_per_m2": 5.05, "asymmetry": 0.14}, "Ir1": {"Vzz_1e21_V_per_m2": -6.99, "asymmetry": 0.0, "Vzz_axis": "along c", "isotope": "191Ir", "quadrupole_coupling_size_MHz": 138, "highest_NQR_line_MHz": 69.0}, "Ir2": {"Vzz_1e21_V_per_m2": -1.7, "asymmetry": 0.06, "Vzz_axis": "at right angles to c", "isotope": "191Ir", "quadrupole_coupling_size_MHz": 33.5, "highest_NQR_line_MHz": 16.8}, "Pt": {"Vzz_1e21_V_per_m2": 1.93, "asymmetry": 0.0}, "Si1": {"Vzz_1e21_V_per_m2": -1.77, "asymmetry": 0.0}, "Si2": {"Vzz_1e21_V_per_m2": -1.89, "asymmetry": 0.0}, "Si3": {"Vzz_1e21_V_per_m2": -2.54, "asymmetry": 0.56}}}, "ground_state": {"method": "r²SCAN", "program": "dft", "energy_above_hull_meV_per_atom": 51, "magnetic_order": "none"}, "notes_on_the_results": {"notes": ["By Löwdin's projections in the DFT code, Ir1's d orbitals hold 8.11 electrons, and dxy + dx²−y² − (dxz + dyz)/2 − dz² is −0.16, with z along the axis of Vzz; Ir2's d orbitals hold 8.16 electrons, and dxy + dx²−y² − (dxz + dyz)/2 − dz² is +0.01, with z along the axis of Vzz. These counts move charge from anions to cations, so they compare only between sites with like neighbours, and to about 0.03 electron. A positive imbalance makes Vzz more positive, but uneven p orbitals, which aren't counted, often outweigh it.", "The gradient at Pt is what is left of large parts that cancel.", "The gradient at Ir1 and Ir2 is less sure than the known error says.", "At Y, Pt, Si1, Si2 and Si3, a coarser mesh of k-points may change the gradient by up to a quarter, or by 0.04 × 10²¹ V/m² where it is small."]}, "run_times": {"this_property": ["r²SCAN single point with electric field gradients (10 atoms, 2,352 k-points): 82 s on 4 vCPUs (Intel Xeon).", "r²SCAN single point with electric field gradients on a coarser k-mesh as a check (10 atoms, 1,152 k-points): 96 s on 4 vCPUs (Intel Xeon).", "r²SCAN single point (10 atoms, 576 k-points): 32 s on 4 vCPUs (AMD EPYC).", "Together these used 14 vCPU-minutes."]}}